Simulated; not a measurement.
{"formula": "K2Cd(TeO3)2", "space_group": "R-3m", "property": "spin–orbit splittings at the band edges", "method": {"name": "r²SCAN with spin–orbit coupling", "program": "dft", "known_error": "In our tests on 11 semiconductors with no atom heavier than tellurium, r²SCAN's split-off energies were typically 5% under the measured ones (in Carrier and Wei, arXiv:cond-mat/0403409), while its gaps are usually too narrow, and its spin splittings have had only one test against measurement (Sakano et al., arXiv:1205.3005)."}, "notes": ["The bands, and so the gap, were made self-consistent with spin–orbit coupling, with no atom moved.", "The crystal has an inversion, which with time reversal keeps every level twofold, so no band's spins are split.", "Coordinates of k are in the reciprocal axes of the conventional cell.", "The remaining notes are on the crystal's structure and ground state.", "The gap in r²SCAN is typically 20 to 30% too narrow, by our tests."], "structure": {"cell": {"a": 5.967, "c": 19.152}, "sites": [["K", "6c", 0, 0, 0.1871], ["Cd", "3a", 0, 0, 0], ["Te", "6c", 0, 0, 0.3702], ["O", "18h", 0.162, 0.838, 0.5871]], "relaxed_in": "r²SCAN", "starting_structure": "a calculated one, made by putting other elements into a structure from the Materials Project or the Crystallography Open Database and relaxing it with the learned potential PET-OMat"}, "values": {"r²SCAN_gap_without_the_coupling_eV": 3.98, "r²SCAN_gap_with_the_coupling_eV": 3.98, "valence_top_at": "near k = (0.37, 0.25, 0.5)", "conduction_bottom_at": "near k = (0.33, 0.31, 0.46)", "valence_spin_splitting_meV": 0, "valence_spin_splitting_coefficient_α_eV_Å": 0, "conduction_spin_splitting_meV": 0, "conduction_spin_splitting_coefficient_α_eV_Å": 0}, "ground_state": {"method": "r²SCAN", "program": "dft", "energy_above_hull_meV_per_atom": 18, "magnetic_order": "none"}, "notes_on_the_results": {"notes": ["Without the coupling, neither edge is a threefold level that lies clear of the other bands, so no split-off energy is given."]}, "run_times": {"this_property": ["r²SCAN+SOC single point with band energies (11 atoms, 4×4×4 k-mesh, with a search for the band edges over many further k-points): 4 s on 16 vCPUs (AMD EPYC)."]}}